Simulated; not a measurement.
{"formula": "Ca2AgSbS4", "space_group": "Fmm2", "property": "refractive index and optical absorption", "method": {"name": "r²SCAN by independent particles, moved to HSE06's gap, without excitons, local fields, phonons or spin–orbit coupling", "program": "dft", "known_error": "In our tests on 54 crystals with direct gaps over 1.2 eV, it missed the refractive index measured below the gap by 3% on average, while Abbe numbers were about a quarter too high, and absorption near the edge was often only half the measured."}, "notes": ["Local fields, which are strong in a molecule or a molecular ion, would lower the index most along its bonds, and can halve the birefringence. If p, d or f levels of Sb form a band edge, spin–orbit coupling mixes them, which can shrink the spread between polarisations.", "The onsets share the error of HSE06's gap. In our tests on 80 compounds of Cu or Ag, HSE06 missed the measured gap by 0.35 eV on average, and was usually too narrow.", "Coordinates of k are in the reciprocal axes of the conventional cell.", "The remaining notes are on the crystal's structure and ground state.", "r²SCAN puts Cu's and Ag's filled d levels too high, so such a compound's gap is typically 0.6 to 1.1 eV too narrow, and can close."], "caution": "Some of these results are doubtful; see the notes after them.", "structure": {"cell": {"a": 7.994, "b": 11.362, "c": 8.059}, "sites": [["Ag", "4a", 0, 0, 0], ["Ca", "8b", 0.25, 0.25, 0.2162], ["Sb", "4a", 0, 0, 0.4883], ["S", "8c", 0, 0.2444, 0.4684], ["S", "8d", 0.2283, 0, 0.6943]], "relaxed_in": "r²SCAN", "starting_structure": "a calculated one from the Alexandria database"}, "values": {"refractive_index_at_long_wavelengths": 2.82, "electronic_permittivity": 7.97, "refractive_index_at_589_nm": 3.48, "refractive_index_at_589_nm_by_polarisation": {"along a": 3.69, "along b": 3.5, "along c": 3.28}, "birefringence_at_long_wavelengths": 0.243, "birefringence_at_589_nm": 0.414, "abbe_number": null, "onset_of_direct_absorption_at_1_per_μm_eV": 1.68, "onset_above_band_gap_eV": 0.18, "onset_of_direct_absorption_at_10_per_μm_eV": 2.13, "direct_absorption_at_589_nm_per_μm": 9.0, "efficiency_of_an_ideal_solar_cell_0.5_μm_thick_by_direct_absorption_percent": 26.6}, "ground_state": {"method": "r²SCAN", "program": "dft", "energy_above_hull_meV_per_atom": 13, "magnetic_order": "none"}, "notes_on_the_results": {"notes": ["Every transition is moved up by 0.34 eV, which makes the least direct gap 1.49 eV, as in HSE06. That is also its band gap.", "The transition across r²SCAN's least direct gap, at the zone-boundary point k = (0, 0, 1), is allowed: its Kane energy 2|p|²/m is 1.30 eV, as a mean over polarisations (3.9 along a, 0.00 along b and 0.00 along c).", "Some polarisation reaches 1 per μm at 1.52 eV, and at 2.25 eV all of them do, a spread of 0.73 eV. By axis, it is first reached at 1.52 eV along a, 2.25 eV along b and 1.74 eV along c.", "Up to 8 eV, the mean ε₂, smoothed, has peaks of 11 at 3.3 eV, 11 at 3.7 eV and 7.2 at 5.0 eV.", "Light of 589 nm lies above the direct gap, so the index there is the real part of a complex one, which we haven't tested and which can change fast with the wavelength. The mean index rises by 0.0194 from 656 to 486 nm, for an Abbe number of 127.5, which doesn't count, since the crystal absorbs at or near those wavelengths.", "Sunlight (AM1.5G) offers 29.2 mA/cm² above the band gap of 1.49 eV, of which a film 500 nm thick on a mirror, with no reflection at its front, absorbs 24.2. With only the radiative loss of a perfect absorber with that gap, a film's efficiency would be 26.6%.", "Spin–orbit coupling, which is left out, narrows the least direct gap by 0.07 eV, and may move the onsets by as much."]}, "run_times": {"this_property": ["HSE06 single point with band energies (8 atoms, 75 k-points, bands at 6 k-points): 28 s on 16 vCPUs (AMD EPYC).", "r²SCAN single point with independent-particle optics, 2 runs (8 atoms, 96 k-points): 15 s (1 k-point for the optics, 23 empty bands) and 2.5 min (45 empty bands) on 4 vCPUs (AMD EPYC).", "Together these used 18 vCPU-minutes."]}}